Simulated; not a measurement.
{"formula": "SrMoO3", "space_group": "P-1", "property": "refractive index and optical absorption", "method": {"name": "r²SCAN+U by independent particles, moved to HSE06's gap, without excitons, local fields, phonons or spin–orbit coupling", "program": "dft", "known_error": "We have no test on magnets, and in our tests on 54 other crystals with direct gaps over 1.2 eV, it missed the refractive index measured below the gap by 3% on average."}, "notes": ["Those differ slightly, which adds to the error of any difference between the runs, and can by itself fail a check.", "In a magnet one shift for all transitions is crude, and those within an ion's own shell, which colour many such crystals, are missing.", "The onsets share the error of HSE06's gap. In our one test on a magnet of a 4d or 5d metal HSE06's gap was about 2 eV wider than the measured one, and in 44 magnetic insulators of 3d metals it missed by 0.7 eV on average.", "The remaining notes are on the crystal's structure and ground state.", "The gap in r²SCAN+U may be too narrow, but a U on Mo or W can also open a gap in a crystal that is really a metal.", "r²SCAN+U can choose the wrong magnetic order, or give one to a crystal that really has none.", "With a U, an order of the d orbitals can distort a crystal far more than it really does."], "caution": "Some of these results are doubtful; see the notes after them.", "structure": {"cell": {"a": 5.613, "b": 5.619, "c": 5.651, "alpha": 119.44, "beta": 91.23, "gamma": 118.53}, "sites": [["Sr", "2i", 0.2481, 0.4991, 0.7471], ["Mo", "1a", 0, 0, 0], ["Mo", "1f", 0.5, 0, 0.5], ["O", "2i", 0.2064, 0.9775, 0.271], ["O", "2i", 0.2263, 0.4911, 0.2843], ["O", "2i", 0.3131, 0.0542, 0.8034]], "relaxed_in": "r²SCAN+U (U = 2.7 eV on Mo)", "starting_structure": "a calculated one from the Alexandria database"}, "values": {"refractive_index_at_long_wavelengths": 2.59, "electronic_permittivity": 6.83, "refractive_index_at_589_nm": 2.31, "refractive_index_at_589_nm_by_polarisation": {"at 45° from a": 1.69, "at 58° from c": 2.59, "at 59° from b": 2.65}, "birefringence_at_long_wavelengths": 0.679, "birefringence_at_589_nm": 0.961, "abbe_number": null, "onset_of_direct_absorption_at_1_per_μm_eV": 1.69, "onset_above_band_gap_eV": 0.55, "onset_of_direct_absorption_at_10_per_μm_eV": 1.77, "direct_absorption_at_589_nm_per_μm": 27, "efficiency_of_an_ideal_solar_cell_0.5_μm_thick_by_direct_absorption_percent": 20.3}, "ground_state": {"method": "r²SCAN+U", "program": "dft", "energy_above_hull_meV_per_atom": 0, "magnetic_order": "antiferromagnetic"}, "notes_on_the_results": {"notes": ["Every transition is moved up by 0.19 eV, which makes the least direct gap 1.25 eV, as in HSE06. The band gap in HSE06 is 1.14 eV, and without phonons nothing is absorbed between the two.", "The transition across r²SCAN+U's least direct gap is forbidden or nearly so: its Kane energy 2|p|²/m is under 0.01 eV. The first transition at that point whose mean Kane energy is 1 eV or more lies 0.58 eV higher.", "Direct absorption that is under 1 per μm, but can still matter in a thick piece, begins at the least direct gap of 1.25 eV.", "Some polarisation reaches 1 per μm at 1.66 eV, and at 1.87 eV all of them do, a spread of 0.21 eV. The first polarisation lies at 38° from a and the last at 45° from b, 86° apart.", "Up to 8 eV, the mean ε₂, smoothed, has peaks of 12 at 1.9 eV, 3.9 at 3.0 eV, 3.5 at 4.5 eV and 5.5 at 6.2 eV.", "Light of 589 nm lies above the direct gap, so the index there is the real part of a complex one, which we haven't tested and which can change fast with the wavelength. The mean index doesn't rise from 656 nm to 486, where it is 3.24 and 1.96, so it has no Abbe number.", "The mean indices, the absorption, its onsets and the efficiency are from n and k averaged over the three principal polarisations, whose permittivities are the eigenvalues of the complex tensor. The electronic permittivity is the mean of those eigenvalues in the static limit, and so needn't be the mean index squared. At 589 nm the three polarisations have indices of 1.69, 2.60 and 2.64, and coefficients 4πk/λ of 77, 1.6 and 1.9 per μm. The onsets that are given for single polarisations are for linear ones, which needn't be these. Where the polarisations differ much, a real film or powder can be far from their mean, depending on its grains' size and orientation. Strong transitions at lower photon energies push at least one polarisation's ε₁ near or below zero there. Local fields and those transitions' lifetimes would move and weaken that resonance, so the values at this wavelength are only rough.", "Sunlight (AM1.5G) offers 42.8 mA/cm² above the band gap of 1.14 eV, of which a film 500 nm thick on a mirror, with no reflection at its front, absorbs 26.3 by direct transitions. With only the radiative loss of a perfect absorber with that gap, a film's efficiency would be 20.3%.", "HSE06 can hold up moments and open a false gap in a compound of a 4d or 5d metal that is really a metal, as many ruthenates and molybdates are.", "The remaining notes are on the crystal's structure and ground state.", "The crystal's relaxation began in space group C2/m with 10 atoms in the primitive cell, and didn't keep that symmetry."]}, "run_times": {"this_property": ["HSE06 single point with band energies (20 atoms, 36 k-points, bands at 8 k-points, spin-polarised): 67 s on 16 vCPUs (AMD EPYC).", "PBEsol+U single point, 2 runs (20 atoms, 12 k-points, spin-polarised): 7 to 8 s each on 4 vCPUs.", "PBEsol+U search for the lowest filling of the orbitals (20 atoms, 12 k-points, spin-polarised, light settings): 39 s on 4 vCPUs (AMD EPYC).", "HSE06 single point with band energies (20 atoms, 36 k-points, bands at 8 k-points, spin-polarised): 12 min on 16 vCPUs (Intel Xeon).", "r²SCAN+U single point with independent-particle optics, 2 runs (20 atoms, 150 k-points, spin-polarised): 85 s (1 k-point for the optics, 66 empty bands) and 44 min (97 empty bands) on 16 vCPUs (AMD EPYC).", "Together these used 16 vCPU-hours."]}}